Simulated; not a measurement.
{"formula": "Y2Sc2Ge2C", "space_group": "I4/mmm", "property": "Bader charges", "method": {"name": "r²SCAN, with Bader's analysis of the density", "program": "our DFT code", "known_error": "In our tests on over 100 crystals, our DFT code's and VASP's mean charges of an element differed by 0.01 e in the median, and by about 0.3 e at most, in perchlorates, where our DFT code's match a calculation with all the electrons."}, "notes": ["A Bader charge is not an oxidation state: in a salt it's usually smaller, and in an alloy it also counts how the atoms share the space.", "Our own script averages the atoms' charges, and gives any maximum of the density on a bond between two like atoms of a non-metal or metalloid to those atoms.", "Electrons between the atoms, as in an electride, count as an atom's unless the density has a maximum there."], "structure": {"cell": {"a": 4.393, "c": 15.058}, "sites": [["Y", "4e", 0, 0, 0.1654], ["Sc", "4c", 0, 0.5, 0], ["Ge", "4e", 0, 0, 0.3666], ["C", "2a", 0, 0, 0]], "relaxed_in": "r²SCAN", "starting_structure": "a calculated one from the Alexandria database"}, "values": {"mean_charges_e": {"Y": 1.72, "Sc": 1.59, "Ge": -2.2, "C": -2.23}, "mean_basin_volumes_Å3": {"Y": 17.1, "Sc": 10.7, "Ge": 36.7, "C": 16.3}}, "ground_state": {"method": "r²SCAN", "program": "our DFT code", "energy_above_hull_meV_per_atom": 0, "magnetic_order": "none"}, "run_times": {"this_property": ["Our DFT code, r²SCAN single point with Bader charges (7 atoms, 800 k-points): 14 s on 4 vCPUs (AMD EPYC)."]}}